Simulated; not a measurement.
{"formula": "Y6AlS4", "space_group": "Cmcm", "property": "plasma frequency and Fermi velocity", "method": {"name": "r²SCAN", "program": "The DFT code and BoltzTraP2 26.3.1", "known_error": "In our tests on 28 metals, its plasma frequencies missed the measured ones by 13% in the median and were mostly too high, most of all in the magnets Fe and FeSn, at 1.7 and 2.6 times the measured."}, "notes": ["BoltzTraP2 interpolated the bands from 1460 irreducible k-points. The sums over the Fermi surface are at 300 K, without spin–orbit coupling. The plasma frequency is Drude's, unscreened. All electrons are taken to have one mean free path λ, which isn't calculated. Correlations that make electrons heavier are left out."], "structure": {"cell": {"a": 3.914, "b": 13.043, "c": 20.006}, "sites": [["Y", "4a", 0, 0, 0], ["Y", "4c", 0, 0.1576, 0.25], ["Y", "8f", 0, 0.2716, 0.5861], ["Y", "8f", 0, 0.4555, 0.1613], ["Al", "4c", 0, 0.8332, 0.25], ["S", "8f", 0, 0.0912, 0.1219], ["S", "8f", 0, 0.3617, 0.0391]], "relaxed_in": "r²SCAN", "starting_structure": "a calculated one from the Alexandria database"}, "values": {"plasma_frequency_eV": 2.28, "rms_fermi_velocity_1e5_m_per_s": 3.13, "resistivity_times_mean_free_path_1e-16_ohm_m2": 32.7, "lowest_plasma_frequency_eV": 1.69, "highest_plasma_frequency_eV": 2.62, "resistivity_times_mean_free_path_along_best_axis_1e-16_ohm_m2": 26.2, "resistivity_times_mean_free_path_along_worst_axis_1e-16_ohm_m2": 49.5}, "ground_state": {"method": "r²SCAN", "program": "dft", "energy_above_hull_meV_per_atom": 0, "magnetic_order": "none"}, "notes_on_the_results": {"notes": ["The plasma frequency is 2.62 eV along a, 2.43 along b and 1.69 along c, with a root mean square of 2.28. On their own k-mesh, these sums have 0.47 states per eV and atom at the Fermi level.", "The resistivity times λ is 26.2 × 10⁻¹⁶ Ω m² along a, 30.0 along b and 49.5 along c, with a harmonic mean of 32.7."]}, "run_times": {"this_property": ["r²SCAN single point with band energies, 10 runs (22 atoms, 80 k-points): from 19 s (bands at 44 k-points) to 69 s (bands at 730 k-points) on 16 vCPUs (AMD EPYC), summing to 7.5 min.", "BoltzTraP2, band interpolation and Boltzmann transport, 5 runs (22 atoms, 10 bands): from 3 s (44 irreducible k-points) to 11 s (1,460 irreducible k-points) on 4 vCPUs (AMD EPYC), summing to 25 s.", "Together these used 2.0 vCPU-hours."]}}